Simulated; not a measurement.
{"formula": "AlPuF6", "space_group": "Fm-3m", "property": "relaxed structure and formation energy", "method": {"name": "r²SCAN", "program": "dft", "known_error": "On compounds of Pa to Cm in our tests, with or without rVV10, it missed over 50 measured formation enthalpies by 0.07 to 0.08 eV per atom and 147 volumes by 2.2% on average."}, "notes": ["A learned potential took the relaxation's first steps, and DFT finished it. No distortion of lower symmetry was looked for, except any that an order of spins or orbitals brings, so the crystal may be unstable against one.", "The hull is built from a list of measured and predicted phases of these elements, in the same method. Most of those were relaxed by a learned potential and then loosely by DFT, which in a few left the potential's cell as it was.", "In our tests the cohesive energies of Th to Cm missed by up to 1 eV per atom.", "The density takes Pu's mass number as 244.", "The formation energy is relative to fcc Al, distorted δ-Pu (not its usual form, antiferromagnetic in r²SCAN, unlike the real metal) and F₂ molecules.", "Our list of phases has no other structure of this formula, so none was compared.", "A partly filled 5f shell has several states in r²SCAN, and a calculation can end in one that is up to 0.1 eV per atom above the lowest, with another gap and another ranking of the magnetic orders.", "The moments on plutonium are the spins alone, without the orbital moment, which opposes the spin and is usually as large or larger. The real moments on plutonium, and their order, may be quite different, or they may vanish. With five 5f electrons plutonium's real moment is about 1 μB at most, and with six it is zero, so a larger spin here doesn't mean a larger real moment.", "Plutonium has no stable isotope, so this crystal is radioactive.", "Whether the band gap is direct is left open, since the calculated cell, of 16 atoms, is nearly 2 copies of a smaller one, whose bands it folds together. r²SCAN puts the filled 5f levels of plutonium too high and the empty ones too low, so the real gap may be much wider than r²SCAN's, as it was by 1.5 to 2 eV in our tests of three dioxides.", "r²SCAN can choose the wrong magnetic order, or give one to a crystal that really has none."], "caution": "Some of these results are doubtful; see the notes after them.", "values": {"formation_energy_eV_per_atom": -3.939, "energy_above_hull_meV_per_atom": 93, "cohesive_energy_eV_per_atom": 5.45, "band_gap_eV": 1.32, "density_g_per_cm3": 4.64, "volume_Å3_per_atom": 17.22, "magnetic_order": "ferromagnetic", "kind_of_order_is_decided_in_this_method": false, "net_moment_μB_per_formula_unit": 5.0, "dimensions_of_bonding": 3, "is_polar": false, "nearest_neighbours_Å": {"Al–F": 1.81, "Pu–F": 2.29}, "neighbours": {"Al": "6 F at 1.81 Å [AlF₆ octahedron]", "Pu": "6 F at 2.29 Å [PuF₆ octahedron]", "F": "1 Al at 1.81 Å and 1 Pu at 2.29 Å"}, "lowest_mixture_of_other_formulas": [{"formula": "AlF3", "space_group": "R-3c", "share_of_atoms": 0.5, "formation_energy_eV_per_atom": -3.87, "structure_is_from": "the Materials Project"}, {"formula": "PuF3", "space_group": "P6_3cm", "share_of_atoms": 0.5, "formation_energy_eV_per_atom": -4.194, "structure_is_by_analogy": true}], "energy_above_that_mixture_meV_per_atom": 93}, "structure": {"cell": {"a": 8.198}, "sites": [["Al", "4a", 0, 0, 0], ["Pu", "4b", 0.5, 0.5, 0.5], ["F", "24e", 0.2204, 0, 0]], "relaxed_in": "r²SCAN", "before_relaxation": {"source": "a calculated one from the Alexandria database", "space_group": "Fm-3m", "cell": {"a": 8.245}, "sites": [["Al", "4a", 0, 0, 0], ["Pu", "4b", 0.5, 0.5, 0.5], ["F", "24e", 0.2217, 0, 0]]}}, "notes_on_the_results": {"notes": ["Through its 6 F, Al shares corners with 6 Pu. Through its 6 F, Pu shares corners with 6 Al.", "The magnetic order is undecided, since the lowest states are too close to rank with confidence.", "A distortion to a lower symmetry strains the crystal by up to 0.5% and shifts atoms by up to 0.01 Å, which is averaged out in the structure that is given. Before that averaging, Pu has 6 F (4 at 2.28 and 2 at 2.32 Å).", "Its bands and formation energy have no values with spin–orbit coupling, since the further runs for that didn't find the crystal's gap again, even without the coupling. In r²SCAN their gaps are 0.39 eV with it and none without it, on their own k-mesh."]}, "run_times": {"relaxation_and_ground_state": ["The learned potential PET-OMat, first guess at the structure, which DFT may not use (8 atoms): 10 s on 4 vCPUs (AMD EPYC).", "r²SCAN single point, 16 runs (spin-polarised): from 8 s (8 atoms, 5×5×5 k-mesh, light settings) to 2.3 min (16 atoms, 150 k-points) on 4 vCPUs (Intel Xeon), summing to 8.0 min.", "r²SCAN single point, 2 runs (16 atoms, 360 k-points, spin-polarised): 32 to 37 s each on 16 vCPUs (Intel Xeon).", "r²SCAN relaxation, 6 runs (spin-polarised): from 20 s (8 atoms, 7×7×7 k-mesh, 6 steps) to 3.0 min (16 atoms, 360 k-points, 7 steps) on 16 vCPUs (Intel Xeon), summing to 8.7 min.", "r²SCAN relaxation (8 atoms, 75 k-points, spin-polarised, 9 steps): 61 s on 4 vCPUs (Intel Xeon).", "r²SCAN single point with band energies, 4 runs (16 atoms, 360 k-points, spin-polarised): from 48 s (bands at 38 k-points) to 80 s (bands at 65 k-points) on 16 vCPUs (Intel Xeon), summing to 4.2 min.", "r²SCAN single point with band energies (16 atoms, 36 k-points, bands at 14 k-points, spin-polarised): 45 s on 4 vCPUs (Intel Xeon).", "r²SCAN+SOC single point with band energies, 2 runs (16 atoms, 36 k-points): 1.7 min (bands at 14 k-points) and 4.3 min (with a search for the band edges over many further k-points) on 16 vCPUs (Intel Xeon).", "Together these used 6.0 vCPU-hours."]}}